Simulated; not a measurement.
{"material": "amorphous Ga₀.₉La₀.₁O₁.₀₉N₀.₂₇ on 4H-SiC", "family": "amorphous insulators on GaN and silicon carbide", "design": {"channel": "4H-SiC", "host": "Ga", "guest": "La", "share": 0.1, "nitrogen": 0.2}, "what": "band alignment of amorphous Ga₀.₉La₀.₁O₁.₀₉N₀.₂₇ on 4H-SiC(0001)", "method": "The line-up is the mean of 10 stacks in r²SCAN, and the insulator's edges are the median of 6 vibrating cells in dielectric-dependent PBE0. All were quenched with the learned potential PET-MAD. The channel's edges are HSE06's, with spin–orbit coupling. The code is our DFT code, but for the channel's lattice and spin–orbit shift and the permittivity, which are VASP's. The interfaces are abrupt, with no interlayer. A stack has a gap if r²SCAN gives it over 0.3 eV at its one k-point. The others are averaged in, and the barriers are unsound if they are the majority. The optical permittivity is from r²SCAN in VASP.", "check_against_measurements": {"summary": "Barriers for holes were compared with 18 photoemission values from three groups, mostly of simple oxides on GaN. A change of insulator within one group's values was 0.63 eV off, against 1.03 eV for predicting no change, but among the metal oxides alone it was hardly better than predicting no change. Barriers for electrons failed the same check (1.6 eV off, no better than no change), and oxynitrides, the interface's own dipole and the other properties are unchecked.", "properties": {"barrier for holes": {"bar": "missed, with an error in a change of 0.63 eV, where 0.5 was allowed and predicting no change gives 1.03", "least_change_taken_as_resolved": "0.65 eV"}}, "failed": {"barrier for electrons": "an error in a change of 1.63 eV, against a bar of 0.50 and 1.60 for predicting no change"}}, "known_limit": "Against 12 measured cases on GaN and SiC, ten of this method's conduction edges were within about 0.8 eV, as often high as low. MgO's was about 3 eV too low, and that of an oxide of Al and Ti 1.5 eV too high. So a change in the barrier for electrons between insulators was no better than predicting none.", "caveats": ["By our own rule, a cell is partly crystallised if its cations' strongest Bragg peak is over half a perfect crystal's. Glassy ones have 0.15 to 0.4 of it, and some lie between.", "The hybrid's gaps of these glasses can miss those of real films by about 2 eV either way. Silica's is 9.9 eV against a measured 8.9 (Afanas'ev and Stesmans, 2000), and MgO's barriers on GaN are 2.3 eV for holes and 0.1 for electrons, against a measured 1.2 and 2.8 (Supardan and colleagues, 2019)."], "percent_of_stacks_with_a_gap": 100.0, "channel_gap_ev": 3.137, "values": {"electron_barrier_ev": -0.74, "hole_barrier_ev": 1.62, "insulator_gap_ev": 4.017, "density_g_cm3": 5.216, "optical_permittivity": 3.881}, "standard_errors_of_sampling": {"electron_barrier_ev": 0.074, "hole_barrier_ev": 0.097, "insulator_gap_ev": 0.078, "density_g_cm3": 0.039, "optical_permittivity": 0.023}, "partly_crystallised_but_counted_with_the_rest": {"stacks": "0 of 10", "cells_of_the_glass": "0 of 6"}, "definitions": "The barrier for holes is the channel's valence edge less the insulator's, and that for electrons is the insulator's conduction edge less the channel's. By our own rule, the glass's valence edge passes over one filled level for every 20 anions, which in oxides usually puts it 0.2 to 0.7 eV under the highest, and with nitrogen can put it further. Its conduction edge passes over up to as many empty levels that are spread over fewer than ten atoms.", "run_times": ["r²SCAN and HSE06 on the channel's crystal in our DFT code (8 atoms): 8 s on 16 vCPUs (Intel Xeon).", "melt, quench and vibrations of the glass with PET-MAD, 6 runs (123 atoms): 1,243 to 2,451 s each on 4 vCPUs (AMD EPYC, Intel Xeon).", "r²SCAN relaxation of the glass in our DFT code, 6 runs (123 atoms): 199 to 1,903 s each on 16 vCPUs (AMD EPYC, Intel Xeon).", "levels of the glass in our DFT code, once with HSE06 and twice with dielectric-dependent PBE0, 6 runs (123 atoms): 546 to 1,422 s each on 16 vCPUs (AMD EPYC, Intel Xeon).", "melt and quench of the insulator on the channel with PET-MAD, 10 runs (297 atoms): 758 to 3,439 s each on 16 vCPUs (AMD EPYC, Intel Xeon).", "r²SCAN relaxation of the stack in our DFT code, 10 runs (393 atoms): 201 to 845 s each on 16 vCPUs (AMD EPYC, Intel Xeon)."]}